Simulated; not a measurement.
{"formula": "C14H14BrNO5", "space_group": "P2_1", "property": "point defect", "of": {"defect": "C vacancy", "site_is_one_of": [["C", "2a", 0.0278, 0.0076, 0.2161], ["C", "2a", 0.0193, 0.5814, 0.5938], ["C", "2a", 0.0477, 0.5, 0.0549], ["C", "2a", 0.1031, 0.9866, 0.0381], ["C", "2a", 0.1238, 0.5135, 0.8762], ["C", "2a", 0.1411, 0.9925, 0.1754], ["C", "2a", 0.1611, 0.513, 0.0141], ["C", "2a", 0.1722, 0.6537, 0.6938], ["C", "2a", 0.2383, 0.5276, 0.8217], ["C", "2a", 0.2776, 0.3315, 0.7823], ["C", "2a", 0.2804, 0.6722, 0.6302], ["C", "2a", 0.326, 0.4769, 0.5997], ["C", "2a", 0.3957, 0.3448, 0.7239], ["C", "2a", 0.4278, 0.1506, 0.6805]]}, "method": {"name": "HSE06 supercell at one k-point, with the atoms held where r²SCAN+rVV10 left them after a search in PBEsol, and corrected for its size", "program": "VASP 6.6.1, with our DFT code for the band gap and the permittivities, and pydefect 0.10.1 for the correction"}, "notes": ["VASP then ran HSE06 on one of the defect's structures and on the perfect cell, with the atoms held. Those are the states that were stable in r²SCAN or might become so, and the hybrid hasn't tested any other charge. The valence-band top is the perfect cell's highest level, moved by r²SCAN's step from its k-point to the true top, and the gap of 2.9 eV is HSE06's by our DFT code.", "Only the nearest neighbours are listed, so longer bonds may be left out."], "caution": "Some of these results are doubtful; see the notes after them.", "values": {"host_band_gap_eV": 2.93, "stable_charges": [0], "transition_levels": []}, "structure": {"cell": {"a": 9.898, "b": 6.979, "c": 11.004, "beta": 116.38}, "sites": [["C", "2a", 0.0278, 0.0076, 0.2161], ["C", "2a", 0.0193, 0.5814, 0.5938], ["C", "2a", 0.0477, 0.5, 0.0549], ["C", "2a", 0.1031, 0.9866, 0.0381], ["C", "2a", 0.1238, 0.5135, 0.8762], ["C", "2a", 0.1411, 0.9925, 0.1754], ["C", "2a", 0.1611, 0.513, 0.0141], ["C", "2a", 0.1722, 0.6537, 0.6938], ["C", "2a", 0.2383, 0.5276, 0.8217], ["C", "2a", 0.2776, 0.3315, 0.7823], ["C", "2a", 0.2804, 0.6722, 0.6302], ["C", "2a", 0.326, 0.4769, 0.5997], ["C", "2a", 0.3957, 0.3448, 0.7239], ["C", "2a", 0.4278, 0.1506, 0.6805], ["H", "2a", 0.1506, 0.7959, 0.7241], ["H", "2a", 0.1904, 0.9706, 0.0053], ["H", "2a", 0.1776, 0.2586, 0.7071], ["H", "2a", 0.2286, 0.7579, 0.5379], ["H", "2a", 0.2581, 0.9839, 0.2498], ["H", "2a", 0.2276, 0.4038, 0.5221], ["H", "2a", 0.278, 0.5251, 0.0879], ["H", "2a", 0.3403, 0.596, 0.8974], ["H", "2a", 0.3243, 0.0851, 0.6056], ["H", "2a", 0.3797, 0.7506, 0.7015], ["H", "2a", 0.4086, 0.4915, 0.5594], ["H", "2a", 0.4733, 0.0349, 0.1388], ["H", "2a", 0.48, 0.054, 0.7668], ["H", "2a", 0.5063, 0.1707, 0.6364], ["O", "2a", 0.0289, 0.0838, 0.5281], ["O", "2a", 0.0733, 0.0118, 0.3549], ["O", "2a", 0.3116, 0.0267, 0.8759], ["O", "2a", 0.4143, 0.2624, 0.0141], ["O", "2a", 0.4641, 0.913, 0.177], ["N", "2a", 0.3374, 0.1973, 0.8999], ["Br", "2a", 0.0993, 0.5059, 0.2432]], "relaxed_in": "r²SCAN+rVV10", "starting_structure": "a measured one from the Crystallography Open Database"}, "ground_state": {"method": "r²SCAN+rVV10", "program": "our DFT code", "energy_above_hull_meV_per_atom": 320, "magnetic_order": "none"}, "notes_on_the_results": {"notes": ["Charges from +2 to −2 were calculated, in a supercell of 140 atoms whose images lie 11.1 Å apart. There, at one mean-value k-point, away from Γ, VASP relaxed nine defect structures with PBEsol, and then, with r²SCAN+rVV10, the best at each charge that the defect held. A relaxation stops, often at its first step in the second functional, once it is predicted to gain under 4 meV more in the first or 8 meV in the second, and that gain is counted. One that runs out of steps may have up to 50 meV left. The size correction (after Kumagai and Oba) uses a static permittivity of 2.8 to 3.6 by axis. Of the 14 sites that C has, only three were calculated.", "The defect is neutral at every Fermi level, with no level found in the gap. No positive state was found to be stable in the gap. No negative state was found to be stable in the gap.", "Counting from the valence-band top, the study from r²SCAN+rVV10's energies, in the same gap, has no level in the gap.", "At a charge of 0, one H atom nearby moves 1.9 Å, into the empty site, and then has 1 C at 1.09 Å, while 3 other H atoms move 1.0 to 1.9 Å, and 4 atoms have between them formed 1 C–H bond of 1.10 Å and 1 C–C bond of 1.56 Å.", "It didn't settle on every site, so a lower one may have been missed.", "HSE06 often makes so wide a gap too narrow, by a few tenths of an eV or, in the widest, by over 2 eV, so levels may lie further from one edge or both than is given, and one just inside the true gap may be missed.", "The remaining notes are on the crystal's structure and ground state.", "In our tests on crystals of molecules, so narrow a gap in r²SCAN+rVV10 was typically 25 to 40% narrower than HSE06's, which may itself be too narrow."], "on_the_method": {"known_error": "This sort of defect wasn't checked systematically, but donors' levels deeper than 0.1 eV were 0.3 eV from measured ones on average, and anion vacancies' 0.5 eV."}}, "run_times": {"this_property": ["Our DFT code, r²SCAN single point, 2 runs (70 atoms): 9 s (18 k-points) and 46 s (60 k-points) on 16 vCPUs.", "Our DFT code, r²SCAN single point with band energies, 3 runs (70 atoms): from 22 s (45 k-points, bands at 4 k-points) to 40 s (18 k-points, bands at 23 k-points) on 16 vCPUs, summing to 92 s.", "Our DFT code, HSE06 single point with band energies (70 atoms, 18 k-points, bands at 2 k-points): 4.7 min on 32 vCPUs (Intel Xeon).", "Our DFT code, r²SCAN DFPT Γ-point phonons, permittivity and Born charges with their ground state (70 atoms, 24 k-points, further k-points of its own for the field's response): 4.3 min on 16 vCPUs (AMD EPYC).", "pydefect, finite-size charge corrections, 6 runs: 2 to 3 s each on 4 vCPUs, summing to 14 s.", "Its runs, timed or not, include those on the perfect crystal, and the semilocal search for the defect's structures."]}}